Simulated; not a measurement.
{"formula": "RuSbAs", "space_group": "Pmn2_1", "property": "Pockels effect", "method": {"name": "r²SCAN perturbation theory for χ⁽²⁾, the Raman tensors, the Born charges and the vibrations at Γ, in a clamped cell at 0 K and at low optical frequency", "program": "The DFT code, with our own scripts for combining those by Veithen, Gonze and Ghosez's formula", "known_error": "In our tests on three crystals whose gaps in r²SCAN are under 1.5 eV, CdSe's r was 0.9 times the measured one, GaAs's 1.4 times, and CuCl's had the wrong sign."}, "notes": ["r is in Voigt's notation, with x, y and z along a, b and c. Symmetry gives the entries that aren't listed, and all change sign in the inverted crystal.", "Each largest value is over all polarisations of the light and directions of the field. The field's sense, which isn't given, is the one that makes r positive, and its parts' signs follow that.", "A field E changes the refractive index n by −n³rE/2.", "The values leave out spin–orbit coupling."], "caution": "The crystal's structure or ground state is in some doubt; see the notes after the results.", "structure": {"cell": {"a": 3.117, "b": 5.703, "c": 6.463}, "sites": [["Ru", "2a", 0, 0.2298, 0], ["Sb", "2a", 0, 0.4205, 0.369], ["As", "2a", 0, 0.066, 0.6432]], "relaxed_in": "r²SCAN", "starting_structure": "a calculated one from the Open Quantum Materials Database"}, "values": {"largest_r_pm_per_V": 2.16, "largest_n3r_pm_per_V": 235, "largest_n3r_over_the_permittivity_along_the_field_pm_per_V": 6.93, "of_the_largest_r": {"light_polarised": "at θ = 47° from z and φ = 0° from x", "field": "at θ = 27° from z and φ = 0° from x", "electrons_part_pm_per_V": 1.8, "ions_part_pm_per_V": 0.36, "clamped_permittivity_along_the_field": 34.4, "vibrations_that_give_most": [{"frequency_cm-1": 195, "part_pm_per_V": 0.31, "kinetic_energy": "58% on Ru and 38% on Sb"}, {"frequency_cm-1": 217, "part_pm_per_V": 0.26, "kinetic_energy": "74% on As and 19% on Sb"}, {"frequency_cm-1": 197, "part_pm_per_V": -0.16, "kinetic_energy": "55% on Ru and 42% on As"}]}, "of_the_largest_n3r": {"light_polarised": "along c", "field": "along c", "refractive_index": 4.995, "r_pm_per_V": 1.89, "electrons_part_pm_per_V": 1.44, "ions_part_pm_per_V": 0.44, "vibrations_that_give_most": [{"frequency_cm-1": 217, "part_pm_per_V": 0.37, "kinetic_energy": "74% on As and 19% on Sb"}, {"frequency_cm-1": 127, "part_pm_per_V": -0.28, "kinetic_energy": "64% on Sb, 21% on As and 15% on Ru"}]}, "r_pm_per_V": {"r13": -1.95, "r33": -1.89, "r51": -0.98, "r23": -0.98, "r42": -0.43}, "electrons_parts_pm_per_V": {"r13": -1.49, "r33": -1.44, "r51": -1.07, "r23": -0.37, "r42": -0.31}, "ions_parts_pm_per_V": {"r13": -0.46, "r33": -0.44, "r51": 0.09, "r23": -0.61, "r42": -0.12}, "refractive_indices_for_light_polarised": {"along a": 4.236, "along b": 4.569, "along c": 4.995}}, "ground_state": {"method": "r²SCAN", "program": "dft", "energy_above_hull_meV_per_atom": 23, "magnetic_order": "none"}, "notes_on_the_results": {"notes": ["The electrons' response keeps r²SCAN's own gap, which is about 0.4 eV on its k-mesh, though a mesh can miss the band edges. The cell is clamped, as above its acoustic resonances, so the part that a piezoelectric strain adds is left out.", "The ratio of n³r to the clamped permittivity along the field is largest for about the same light and field as n³r. That permittivity is 33.9.", "The remaining notes are on the crystal's structure and ground state.", "In r²SCAN, a gap as narrow as this crystal's is often half the real one, or less."]}, "run_times": {"this_property": ["r²SCAN DFPT Raman tensors and χ⁽²⁾ with their ground state (6 atoms, 128 k-points, 637-point k-mesh for the density and further k-points of its own for the field's response): 3.8 min on 16 vCPUs (Intel Xeon).", "r²SCAN DFPT Γ-point phonons, permittivity and Born charges with their ground state (6 atoms, 200 k-points, further k-points of its own for the field's response): 94 s on 16 vCPUs (Intel Xeon).", "Together these used 85 vCPU-minutes."]}}